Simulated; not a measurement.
{"formula": "V2PdPt", "space_group": "Cmmm", "property": "plasma frequency and Fermi velocity", "method": {"name": "r²SCAN", "program": "The DFT code and BoltzTraP2 26.3.1", "known_error": "In our tests on 28 metals, its plasma frequencies missed the measured ones by 13% in the median and were mostly too high, most of all in the magnets Fe and FeSn, at 1.7 and 2.6 times the measured."}, "notes": ["BoltzTraP2 interpolated the bands from 280 irreducible k-points. The sums over the Fermi surface are at 300 K, without spin–orbit coupling. The plasma frequency is Drude's, unscreened. All electrons are taken to have one mean free path λ, which isn't calculated. Correlations that make electrons heavier are left out.", "These are the figures of the magnetic order that is given, and can change much with that order.", "The remaining notes are on the crystal's structure and ground state.", "r²SCAN can give a metal moments that are too large, or that the real one lacks, and can choose the wrong order."], "values": {"plasma_frequency_eV": 4.13, "rms_fermi_velocity_1e5_m_per_s": 3.17, "resistivity_times_mean_free_path_1e-16_ohm_m2": 10.1, "lowest_plasma_frequency_eV": 3.44, "highest_plasma_frequency_eV": 4.96, "resistivity_times_mean_free_path_along_best_axis_1e-16_ohm_m2": 7.81, "resistivity_times_mean_free_path_along_worst_axis_1e-16_ohm_m2": 12.8}, "structure": {"cell": {"a": 5.425, "b": 7.725, "c": 2.713}, "sites": [["V", "4e", 0.25, 0.25, 0], ["Pd", "2c", 0.5, 0, 0.5], ["Pt", "2d", 0, 0, 0.5]], "relaxed_in": "r²SCAN", "starting_structure": "a calculated one from the Alexandria database"}, "ground_state": {"method": "r²SCAN", "program": "dft", "energy_above_hull_meV_per_atom": 60, "magnetic_order": "antiferromagnetic"}, "notes_on_the_results": {"notes": ["The plasma frequency is 4.96 eV along b, 3.83 along c and 3.44 along a, with a root mean square of 4.13. On their own k-mesh, these sums have 0.92 states per eV and atom at the Fermi level.", "The resistivity times λ is 7.81 × 10⁻¹⁶ Ω m² along b, 10.9 along c and 12.8 along a, with a harmonic mean of 10.1."]}, "run_times": {"this_property": ["r²SCAN single point with band energies, 3 runs (8 atoms, 1,944 k-points, spin-polarised): from 36 s (bands at 125 k-points) to 46 s (bands at 320 k-points) on 16 vCPUs (AMD EPYC), summing to 2.0 min.", "BoltzTraP2, band interpolation and Boltzmann transport, 2 runs (8 atoms, 20 bands): 9 s (125 irreducible k-points) and 13 s (280 irreducible k-points) on 4 vCPUs (AMD EPYC).", "Together these used 34 vCPU-minutes."]}}